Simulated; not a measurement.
{"title": "Selective deposition: binding and first reactions of MoO₂Cl₂ [dichlorodioxomolybdenum] on Si₀.₅Ge₀.₅(100)-(2×1), with one H on each dimer atom", "notation": "A star marks what is bound to the surface. ·H marks a molecule or ligand that has taken up a hydrogen.", "series": [{"series": "Selective deposition: MoO₂Cl₂ [dichlorodioxomolybdenum] on each surface", "what_changes": "the surface"}, {"series": "Selective deposition: each precursor on Si₀.₅Ge₀.₅(100)-(2×1), with one H on each dimer atom", "what_changes": "the precursor"}], "method": {"slab": "The slab was cut from the bulk crystal, with 7 atomic layers and an H-capped back. The lowest 2 layers and their H are held. For this record DFT relaxed all but the 32 held atoms of the slab's 80 (Ge₂₈Si₂₈H₂₄), in a periodic cell of 11.07 by 11.07 Å at 90° (1.22 nm²) that is 30 Å high.", "dft": "Plane-wave PAW DFT, with a cutoff of 540 eV (around which the plane waves fade out), a 2×2 mesh of k-points shifted from Γ by 0.5 and 0.5 of a step, Gaussian smearing of 0.01 eV and a dipole correction. Each gas is one molecule in a box, at the same cutoff. Structures were converged on r²SCAN+rVV10's own forces, to 0.03 eV/Å unless a doubt says otherwise, by our optimiser, in which a learned potential only chooses the next point. Each energy is then a single point with a search for lower electronic states, magnetic ones included. The values in HSE06-D3(BJ), optB88-vdW and rev-vdW-DF2 are such single points on r²SCAN+rVV10's structures, and not those methods' own minima or saddles. ωB97M-V was run only where r²SCAN+rVV10 gives the slab a gap of over 1.2 eV in all the states concerned.", "search_for_poses": "Poses of the whole molecule were proposed by the learned potential PET-MAD-S 1.6.0 and another learned potential, from 208 starts and by brief heating. DFT relaxed 6 of the lowest. The bound state is the lowest that stayed whole, of those and of the reactions' own starts, and a lower one may exist.", "search_for_reactions": "The sorts of reaction were chosen by rule, from the molecule's groups and the face's sites. Each was searched with the potential PET-MAD (PET-MAD-S 1.6, learned from r²SCAN without spin), with D3(BJ) added, from many docked starts at a few sites of each kind and from the lowest poses, by climbing from half-made bonds and by driving them. A second search with a learned potential proposed further paths. DFT followed the likeliest paths of the likeliest sorts, going by their tops and by how firmly their products are held. A product is its own path's, and a lower one may lie at another site. A saddle has a negative curvature in DFT, and was followed down on both sides. No barrier was searched for between the gas, the bound state and a path's own start. A lower path, or another reaction altogether, may exist.", "warnings": "The optimiser's points go through the program's interface for dynamics, which can warn of a trajectory's energy whenever the search jumps to an unrelated structure. A real change of electronic state at a given structure shows against its single point, and is then listed as a doubt.", "states": "All of these are r²SCAN+rVV10's, unless a key names another method. An atom's number is its place in the cell, and a bonded neighbour is any atom within about 1.3 times the sum of the covalent radii, which at a saddle can be a mere contact. Energies count from the surface before the step, with any arriving gas far away. An imaginary wavenumber is from DFT's curvature along a direction that the optimiser's model gave, so its size is a lower limit. Bader's charges are left out where their basins were doubtful, and on a slab with covalent bonds between like atoms, where their signs can mislead. Löwdin's are on another scale, and are too positive by the electrons that their orbitals miss, as their mean shows. Atoms' moments are Hirshfeld's. A slab's gap and edges are those of the whole thin slab at its k-points, surface states and underside included, so they aren't the material's own. Those points omit Γ, so they can overstate even the slab's gap, and serve only to compare states. Where a molecule has no bound empty level, its LUMO is a state of its box. The dipole is the whole cell's, and is positive where its positive end is on top. Lists of vibrations hold the other atoms still, and so can give a smaller imaginary one. Positions are those of the molecule and the atoms that hold it, with the vacuum along +z."}, "known_errors": ["This method's transition states missed our check against measurements: r²SCAN+rVV10 put 18 of 19, mostly of small molecules on silicon and metals, lower against the gas than experiments do, and was off by 0.38 eV on average (76% of their mean size, or 3.7 decades in a rate at 250 °C), and rev-vdW-DF2 by 0.30 eV (59%). A second check judged r²SCAN+rVV10's mean errors by pass marks that we fixed beforehand. Its measurements are mostly of small molecules, and its desorptions mostly of weakly bound ones, near 200 K. The 55 free-energy barriers to desorption from metals were 22% off, mostly too high, which passes, but is no better than guessing one value for all (rev-vdW-DF2 was 30% off, mostly too low, and misses). Without Au and Ag r²SCAN+rVV10's error is 32%, which would miss. The 31 on bare oxides and graphite were 18% off, which passes (rev-vdW-DF2 was 29% off, and misses). The 20 prefactors of desorption were 1.5 decades off, mostly too high, which only just passes, but is no better than guessing one value for all. The 16 free-energy barriers to a first reaction on metals were 26% off, mostly too low, which misses (rev-vdW-DF2 was 26% off, mostly too low, and misses). The 14 free-energy barriers to a layer's decomposition on metals were 51% off, mostly too high, which misses, and is no better than guessing one value for all (rev-vdW-DF2 was 50% off, and misses). The worst was four times too high, in a perfect layer that left its fragments no free site, and 3 more layers gave no value. The 10 chances that a precursor reacts at a collision were 4.2 decades off, too high in 8, which misses, and is no better than guessing one value for all (rev-vdW-DF2 was 4.0 decades off, too high in 8, and misses). About half of those references are our estimates from the dose that saturates a face, whereas the calculation is for its best site. The 12 chances that H₂ or CH₄ reacts at a collision with a metal were 1.6 decades off, too high in 12, which passes (rev-vdW-DF2 was 1.0 decades off, too high in 10, and passes). The 43 full layers' densities were 27% off, which misses. On metals the outcome was right for 42 of 43 molecules that react on heating, and 18 of 27 that leave whole, which misses. Another 5 of its slowest cases hadn't ended. No rate was checked for a precursor of Mo, Ru or Hf, on a native oxide, or for any precursor on a layer.", "In r²SCAN+rVV10, 39 bound states moved by 0.02 eV on average (1% of the binding), and by 0.2 eV at most. The tops of 34 fastest reactions moved by 0.11 eV (11% of the barrier): four were lower by 0.1 to 0.5 eV, and three were higher, the worst by 0.8 and 1.2 eV. Once a slower reaction's top fell by 0.5 eV, which made it the fastest. Both searches share their potentials and their rules for sites, so they can miss the same path.", "Outside the rates, energies are electronic ones, extrapolated to no smearing, with no zero-point, thermal or entropy terms and no spin–orbit coupling. They hold for this slab and coverage, and the slab's size wasn't varied for this case.", "The face is one ideal slab, without steps, defects or impurities other than any that its description names, and it carries one such molecule in each cell.", "These are calculated steps on ideal slabs, and no forecast of whether or where a film grows, even where the methods agree. A rule that we built on such steps called 22 of 50 published cases of selective deposition rightly (44%), where always saying “no selectivity” gets 25.", "Our H-terminated SiGe(100) is taken to keep all its H, but a dimer's loss of H₂ costs only 1.7 eV on average in r²SCAN+rVV10. So a hot face has some bare dimers, whose reactions are left out, and can outweigh those that are given."], "doubts": ["The alloy is one random arrangement, with each layer half Ge and every dimer Si–Ge, whereas Ge gathers at a real face."], "binding": {"value": {"quantity": "adsorption energy, which is negative where it binds. With its sign turned it's the barrier to desorption, if none lies in the way of adsorption", "eV": {"r²SCAN+rVV10": -0.46, "HSE06-D3(BJ)": -0.67, "optB88-vdW": -0.53, "rev-vdW-DF2": -0.38}, "agreement": "The slab's 4 methods with dispersion agree on the sign, and span 0.29 eV, or 63% of r²SCAN+rVV10's value."}, "relaxed_poses_above_the_lowest_in_r²SCAN+rVV10_eV": "0.00 (it reacted), 0.34 (it reacted), 0.59 (it reacted), 0.61, 0.61, 0.62. These are the relaxations' own energies, before any search for a lower magnetic state.", "held_by": "no bond or hydrogen bond, going by distances", "shortest_distances_Å": {"its Mo to the face's H": 2.54}, "states": {"the surface alone": {"bonded_neighbours_Å": {"H73": "Si49 1.49", "H78": "Ge54 1.54"}, "loewdin_charges_e": {"H73": -0.04, "H78": -0.01, "mean of all atoms": 0.03}, "gap_eV": {"r²SCAN+rVV10": 1.68, "HSE06-D3(BJ)": 2.07}, "band_edges_from_the_vacuum_eV": {"r²SCAN+rVV10": {"highest_filled": -5.06, "lowest_empty": -3.38}, "HSE06-D3(BJ)": {"highest_filled": -5.27, "lowest_empty": -3.2}}, "dipole_e_Å": 0.01}, "the free molecule": {"bonded_neighbours_Å": {"Mo81": "O83 1.68, O82 1.68, Cl85 2.25, Cl84 2.25"}, "loewdin_charges_e": {"Mo81": 1.56, "mean of all atoms": 0.04}, "homo_lumo_gap_eV": {"r²SCAN+rVV10": 4.18, "HSE06-D3(BJ)": 5.28}}, "the bound molecule": {"bonded_neighbours_Å": {"H73": "Si49 1.49", "H78": "Ge54 1.55", "Mo81": "O83 1.67, O82 1.69, Cl85 2.25, Cl84 2.27"}, "loewdin_charges_e": {"H73": -0.07, "H78": -0.09, "Mo81": 1.54, "mean of all atoms": 0.03}, "gap_eV": {"r²SCAN+rVV10": 0.71, "HSE06-D3(BJ)": 1.17}, "dipole_e_Å": -0.06}}, "vibrations": {"method": "r²SCAN+rVV10, harmonic, with imaginary wavenumbers written as negative", "moving_atoms": "Cl2MoO2", "zero_point_energy_less_the_reactants_eV": 0.01, "wavenumbers_per_cm": [1019, 979, 443, 422, 344, 241, 209, 180, 118, 82, 68, 51, 35, 24, 17]}, "positions_Å": "Si49 6.10 5.04 15.10; Ge54 2.23 8.91 15.07; H73 5.82 5.39 16.52; H78 2.57 8.61 16.55; Mo81 4.55 7.66 17.83; O82 5.26 8.14 16.38; O83 5.79 7.04 18.77; Cl84 3.05 5.99 17.57; Cl85 3.80 9.46 18.96"}, "reactions": [{"sort": "a swap of its Cl for the hydrogen of the face's Ge–H", "equation": "Ge–H* + MoO₂Cl₂ → Ge–Cl* + MoHO₂Cl", "reacting_bonds": {"where_the_path's_search_began": "at a GeH bonded to two Ge and one Si", "bonds_to_form": ["Ge52–Cl85", "Mo81–H76"], "bonds_to_break": ["Ge52–H76"], "bonds_free_to_break_or_stay": ["Mo81–Cl85"]}, "outcome": "One saddle was found on the path.", "values": [{"quantity": "barrier, from the bound molecule to the highest saddle", "eV": {"r²SCAN+rVV10": 0.92, "HSE06-D3(BJ)": 0.86, "optB88-vdW": 0.79, "rev-vdW-DF2": 0.78}, "agreement": "The slab's 4 methods with dispersion span 0.14 eV, or 15% of r²SCAN+rVV10's value."}, {"quantity": "energy of the highest saddle, from the reactants apart", "eV": {"r²SCAN+rVV10": 0.45, "HSE06-D3(BJ)": 0.19, "optB88-vdW": 0.26, "rev-vdW-DF2": 0.4}, "agreement": "The slab's 4 methods with dispersion agree on the sign, and span 0.26 eV, or 58% of r²SCAN+rVV10's value."}, {"quantity": "reaction energy with all the products on the surface, from the reactants apart", "eV": {"r²SCAN+rVV10": 0.23, "HSE06-D3(BJ)": -0.1, "optB88-vdW": 0.07, "rev-vdW-DF2": 0.22}, "agreement": "The slab's 4 methods with dispersion disagree on the sign, and span 0.33 eV, or 143% of r²SCAN+rVV10's value."}, {"quantity": "reaction energy with the by-product in the gas, from the reactants apart", "eV": {"r²SCAN+rVV10": 0.7, "HSE06-D3(BJ)": 0.55, "optB88-vdW": 0.58, "rev-vdW-DF2": 0.61}, "agreement": "The slab's 4 methods with dispersion agree on the sign, and span 0.15 eV, or 21% of r²SCAN+rVV10's value."}, {"quantity": "desorption energy of the by-product, which includes the surface's relaxation afterwards, with no barrier searched for", "eV": {"r²SCAN+rVV10": 0.47, "HSE06-D3(BJ)": 0.65, "optB88-vdW": 0.51, "rev-vdW-DF2": 0.4}, "agreement": "The slab's 4 methods with dispersion agree on the sign, and span 0.25 eV, or 53% of r²SCAN+rVV10's value."}], "states": [{"state": "the path's start", "is": "a minimum", "energy_eV": -0.42, "lengths_Å": {"Ge52–Cl85": 4.42, "Mo81–H76": 2.94, "Ge52–H76": 1.54, "Mo81–Cl85": 2.25}, "bonded_neighbours_Å": {"Ge52": "H76 1.54, Ge44 2.44, Ge45 2.45, Si49 2.44", "H76": "Ge52 1.54", "Mo81": "O83 1.68, O82 1.69, Cl84 2.25, Cl85 2.25", "Cl85": "Mo81 2.25"}, "loewdin_charges_e": {"Ge52": 0.08, "H76": -0.05, "Mo81": 1.54, "Cl85": -0.26, "mean of all atoms": 0.03}, "gap_eV": {"r²SCAN+rVV10": 0.44, "HSE06-D3(BJ)": 0.88}, "dipole_e_Å": 0.11}, {"state": "the saddle", "is": "a saddle", "energy_eV": 0.45, "lengths_Å": {"Ge52–Cl85": 2.56, "Mo81–H76": 1.79, "Ge52–H76": 1.97, "Mo81–Cl85": 2.49}, "angles_deg": {"H76–Ge52–Cl85": 65, "Mo81–Cl85–Ge52": 84, "Ge52–H76–Mo81": 129, "Cl85–Mo81–H76": 69}, "imaginary_wavenumber_per_cm": 91, "bonded_neighbours_Å": {"Ge52": "Ge44 2.44, Ge45 2.48, Si49 2.48, Cl85 2.56", "H76": "Mo81 1.79", "Mo81": "O83 1.68, O82 1.70, H76 1.79, Cl84 2.30, Cl85 2.49", "Cl85": "Mo81 2.49, Ge52 2.56"}, "loewdin_charges_e": {"Ge52": 0.24, "H76": -0.17, "Mo81": 1.47, "Cl85": -0.29, "mean of all atoms": 0.03}, "gap_eV": {"r²SCAN+rVV10": 1.24, "HSE06-D3(BJ)": 1.68}, "dipole_e_Å": -0.5}, {"state": "the path's end", "is": "a minimum", "energy_eV": 0.23, "lengths_Å": {"Ge52–Cl85": 2.32, "Mo81–H76": 1.72, "Ge52–H76": 2.96, "Mo81–Cl85": 2.62}, "bonded_neighbours_Å": {"Ge52": "Cl85 2.32, Si49 2.44, Ge45 2.45, Ge44 2.45", "H76": "Mo81 1.72", "Mo81": "O83 1.68, O82 1.70, H76 1.72, Cl84 2.31, Cl85 2.62", "Cl85": "Ge52 2.32, Mo81 2.62"}, "loewdin_charges_e": {"Ge52": 0.23, "H76": -0.21, "Mo81": 1.45, "Cl85": -0.21, "mean of all atoms": 0.03}, "gap_eV": {"r²SCAN+rVV10": 1.63, "HSE06-D3(BJ)": 2.03}, "dipole_e_Å": -0.52}, {"state": "the surface after the step", "is": "a minimum", "lengths_Å": {"Ge52–Cl85": 2.19}, "bonded_neighbours_Å": {"Ge52": "Cl85 2.19, Ge44 2.44, Ge45 2.45, Si49 2.46", "Cl85": "Ge52 2.19"}, "loewdin_charges_e": {"Ge52": 0.29, "Cl85": -0.27, "mean of all atoms": 0.03}, "gap_eV": {"r²SCAN+rVV10": 1.66, "HSE06-D3(BJ)": 2.05}, "band_edges_from_the_vacuum_eV": {"r²SCAN+rVV10": {"highest_filled": -5.39, "lowest_empty": -3.73}, "HSE06-D3(BJ)": {"highest_filled": -5.61, "lowest_empty": -3.56}}, "dipole_e_Å": -0.22}, {"state": "the leaving gas", "is": "a molecule of MoHO₂Cl", "lengths_Å": {"Mo81–H76": 1.71}, "bonded_neighbours_Å": {"H76": "Mo81 1.71", "Mo81": "O83 1.68, O82 1.68, H76 1.71, Cl84 2.25"}, "loewdin_charges_e": {"H76": -0.2, "Mo81": 1.5, "mean of all atoms": 0.04}, "homo_lumo_gap_eV": {"r²SCAN+rVV10": 4.02, "HSE06-D3(BJ)": 5.2}}], "vibrations_at_its_top": {"method": "r²SCAN+rVV10, harmonic, with imaginary wavenumbers written as negative", "moving_atoms": "H2Cl2GeMoO2Si", "zero_point_energy_less_the_reactants_eV": -0.0, "wavenumbers_per_cm": [2180, 1512, 1010, 971, 948, 669, 631, 596, 404, 352, 342, 317, 282, 265, 232, 213, 202, 193, 152, 127, 114, 72, 65, 44, 39, 18, -90]}, "positions_Å": {"the saddle": "Ge44 6.79 1.40 13.91; Ge45 9.67 4.25 13.87; Si49 6.00 5.16 15.06; Ge52 7.70 3.36 15.07; H76 8.99 2.32 16.14; Mo81 8.67 1.18 17.48; O82 8.60 -0.07 16.34; O83 10.23 1.34 18.08; Cl84 7.35 0.50 19.24; Cl85 7.10 3.13 17.55", "the surface after the step": "Ge44 6.82 1.41 13.92; Ge45 9.66 4.25 13.84; Si49 6.04 5.10 15.11; Ge52 7.76 3.33 15.09; Cl85 8.34 2.85 17.15"}}, {"sort": "addition of the face's Si–H to its oxo ligand", "equation": "Si–H* + MoO₂Cl₂ → Si–(MoO₂Cl₂·H)*", "reacting_bonds": {"where_the_path's_search_began": "at a SiH bonded to two Ge and one Si, with that group's own hydrogen", "bonds_to_form": ["H75–Mo81", "O82–Si51"], "bonds_to_break": ["Si51–H75"]}, "outcome": "One saddle was found on the path.", "values": [{"quantity": "barrier, from the bound molecule to the highest saddle", "eV": {"r²SCAN+rVV10": 0.65, "HSE06-D3(BJ)": 0.67, "optB88-vdW": 0.63, "rev-vdW-DF2": 0.58}, "agreement": "The slab's 4 methods with dispersion span 0.09 eV, or 14% of r²SCAN+rVV10's value."}, {"quantity": "energy of the highest saddle, from the reactants apart", "eV": {"r²SCAN+rVV10": 0.18, "HSE06-D3(BJ)": 0.01, "optB88-vdW": 0.09, "rev-vdW-DF2": 0.2}, "agreement": "The slab's 4 methods with dispersion agree on the sign, and span 0.19 eV, or 106% of r²SCAN+rVV10's value."}, {"quantity": "reaction energy with all the products on the surface, from the reactants apart", "eV": {"r²SCAN+rVV10": -0.66, "HSE06-D3(BJ)": -0.85, "optB88-vdW": -0.69, "rev-vdW-DF2": -0.56}, "agreement": "The slab's 4 methods with dispersion agree on the sign, and span 0.29 eV, or 44% of r²SCAN+rVV10's value."}], "states": [{"state": "the saddle", "is": "a saddle", "energy_eV": 0.18, "lengths_Å": {"H75–Mo81": 1.87, "O82–Si51": 1.98, "Si51–H75": 1.63}, "angles_deg": {"Si51–H75–Mo81": 108, "H75–Si51–O82": 77}, "imaginary_wavenumber_per_cm": 90, "bonded_neighbours_Å": {"Si51": "H75 1.63, O82 1.98, Si43 2.34, Ge44 2.38, Ge56 2.56", "H75": "Si51 1.63, Mo81 1.87", "Mo81": "O83 1.67, O82 1.79, H75 1.87, Cl85 2.27, Cl84 2.32", "O82": "Mo81 1.79, Si51 1.98"}, "loewdin_charges_e": {"Si51": 0.44, "H75": -0.09, "Mo81": 1.49, "O82": -0.58, "mean of all atoms": 0.03}, "gap_eV": {"r²SCAN+rVV10": 0.5, "HSE06-D3(BJ)": 0.92}, "dipole_e_Å": -0.3}, {"state": "the path's end", "is": "a minimum", "energy_eV": -0.66, "lengths_Å": {"H75–Mo81": 1.69, "O82–Si51": 1.66, "Si51–H75": 3.16}, "bonded_neighbours_Å": {"Si51": "O82 1.66, Si43 2.35, Ge44 2.39, Ge56 2.46", "H75": "Mo81 1.69", "Mo81": "O83 1.66, O82 1.87, H75 1.69, Cl84 2.29, Cl85 2.31", "O82": "Si51 1.66, Mo81 1.87"}, "loewdin_charges_e": {"Si51": 0.62, "H75": -0.14, "Mo81": 1.45, "O82": -0.65, "mean of all atoms": 0.03}, "gap_eV": {"r²SCAN+rVV10": 0.5, "HSE06-D3(BJ)": 0.93}, "dipole_e_Å": -0.42}]}, {"sort": "a swap of its Cl for the hydrogen of the face's Si–H", "equation": "Si–H* + MoO₂Cl₂ → Si–Cl* + MoHO₂Cl", "reacting_bonds": {"where_the_path's_search_began": "at a SiH bonded to three Ge", "bonds_to_form": ["Si53–Cl85", "Mo81–H77"], "bonds_to_break": ["Si53–H77"], "bonds_free_to_break_or_stay": ["Mo81–Cl85"]}, "outcome": "One saddle was found on the path.", "values": [{"quantity": "barrier, from the bound molecule to the highest saddle", "eV": {"r²SCAN+rVV10": 0.94, "HSE06-D3(BJ)": 0.91, "optB88-vdW": 0.91, "rev-vdW-DF2": 0.86}, "agreement": "The slab's 4 methods with dispersion span 0.08 eV, or 9% of r²SCAN+rVV10's value."}, {"quantity": "energy of the highest saddle, from the reactants apart", "eV": {"r²SCAN+rVV10": 0.48, "HSE06-D3(BJ)": 0.24, "optB88-vdW": 0.38, "rev-vdW-DF2": 0.48}, "agreement": "The slab's 4 methods with dispersion agree on the sign, and span 0.24 eV, or 50% of r²SCAN+rVV10's value."}, {"quantity": "reaction energy with all the products on the surface, from the reactants apart", "eV": {"r²SCAN+rVV10": 0.05, "HSE06-D3(BJ)": -0.23, "optB88-vdW": -0.04, "rev-vdW-DF2": 0.1}, "agreement": "The slab's 4 methods with dispersion disagree on the sign, and span 0.33 eV, about a value near zero."}, {"quantity": "reaction energy with the by-product in the gas, from the reactants apart", "eV": {"r²SCAN+rVV10": 0.53, "HSE06-D3(BJ)": 0.39, "optB88-vdW": 0.47, "rev-vdW-DF2": 0.48}, "agreement": "The slab's 4 methods with dispersion agree on the sign, and span 0.14 eV, or 26% of r²SCAN+rVV10's value."}, {"quantity": "desorption energy of the by-product, which includes the surface's relaxation afterwards, with no barrier searched for", "eV": {"r²SCAN+rVV10": 0.49, "HSE06-D3(BJ)": 0.62, "optB88-vdW": 0.51, "rev-vdW-DF2": 0.39}, "agreement": "The slab's 4 methods with dispersion agree on the sign, and span 0.23 eV, or 47% of r²SCAN+rVV10's value."}], "states": [{"state": "the saddle", "is": "a saddle", "energy_eV": 0.48, "lengths_Å": {"Si53–Cl85": 2.42, "Mo81–H77": 1.83, "Si53–H77": 1.74, "Mo81–Cl85": 2.48}, "angles_deg": {"H77–Si53–Cl85": 71, "Mo81–Cl85–Si53": 83, "Si53–H77–Mo81": 130, "Cl85–Mo81–H77": 68}, "imaginary_wavenumber_per_cm": 62, "bonded_neighbours_Å": {"Si53": "H77 1.74, Ge45 2.40, Ge46 2.42, Ge50 2.48, Cl85 2.42", "H77": "Si53 1.74, Mo81 1.83", "Mo81": "O83 1.68, O82 1.69, H77 1.83, Cl84 2.29, Cl85 2.48", "Cl85": "Si53 2.42, Mo81 2.48"}, "loewdin_charges_e": {"Si53": 0.36, "H77": -0.16, "Mo81": 1.48, "Cl85": -0.25, "mean of all atoms": 0.03}, "gap_eV": {"r²SCAN+rVV10": 1.06, "HSE06-D3(BJ)": 1.53}, "dipole_e_Å": -0.3}, {"state": "the path's end", "is": "a minimum", "energy_eV": 0.05, "lengths_Å": {"Si53–Cl85": 2.12, "Mo81–H77": 1.71, "Si53–H77": 4.41, "Mo81–Cl85": 3.02}, "bonded_neighbours_Å": {"Si53": "Cl85 2.12, Ge46 2.38, Ge45 2.39, Ge50 2.44", "H77": "Mo81 1.71", "Mo81": "O83 1.68, O82 1.69, H77 1.71, Cl84 2.26", "Cl85": "Si53 2.12"}, "loewdin_charges_e": {"Si53": 0.41, "H77": -0.18, "Mo81": 1.46, "Cl85": -0.24, "mean of all atoms": 0.03}, "gap_eV": {"r²SCAN+rVV10": 1.0, "HSE06-D3(BJ)": 1.54}, "dipole_e_Å": -0.17}, {"state": "the surface after the step", "is": "a minimum", "lengths_Å": {"Si53–Cl85": 2.08}, "bonded_neighbours_Å": {"Si53": "Cl85 2.08, Ge46 2.38, Ge45 2.39, Ge50 2.45", "Cl85": "Si53 2.08"}, "loewdin_charges_e": {"Si53": 0.44, "Cl85": -0.24, "mean of all atoms": 0.03}, "gap_eV": {"r²SCAN+rVV10": 1.66, "HSE06-D3(BJ)": 2.05}, "band_edges_from_the_vacuum_eV": {"r²SCAN+rVV10": {"highest_filled": -5.25, "lowest_empty": -3.59}, "HSE06-D3(BJ)": {"highest_filled": -5.47, "lowest_empty": -3.42}}, "dipole_e_Å": -0.12}]}, {"sort": "a reaction in which the face's Ge–Si bond parts", "equation": "MoO₂Cl₂ → MoO₂Cl₂*, with new covalent bonds", "reacting_bonds": {"where_the_path's_search_began": "as in a pose that reacted while it was relaxed", "bonds_to_form": ["O83–Si53"], "bonds_to_break": ["Ge50–Si53"], "pairs_that_the_search_drew_together": ["Mo81–Ge50"]}, "outcome": "One saddle was found on the path. The product has a lower form, which a learned potential found and DFT relaxed, and the way to it wasn't calculated. The reaction energy is that form's.", "doubts": ["Some of these results are doubtful; see the notes after them."], "values": [{"quantity": "barrier, from the bound molecule to the highest saddle", "eV": {"r²SCAN+rVV10": 0.95, "HSE06-D3(BJ)": 0.99, "optB88-vdW": 0.9, "rev-vdW-DF2": 0.88}, "agreement": "The slab's 4 methods with dispersion span 0.11 eV, or 12% of r²SCAN+rVV10's value."}, {"quantity": "energy of the highest saddle, from the reactants apart", "eV": {"r²SCAN+rVV10": 0.49, "HSE06-D3(BJ)": 0.32, "optB88-vdW": 0.37, "rev-vdW-DF2": 0.5}, "agreement": "The slab's 4 methods with dispersion agree on the sign, and span 0.18 eV, or 37% of r²SCAN+rVV10's value."}, {"quantity": "reaction energy with all the products on the surface, from the reactants apart", "eV": {"r²SCAN+rVV10": -1.07, "HSE06-D3(BJ)": -1.29, "optB88-vdW": -1.13, "rev-vdW-DF2": -0.94}, "agreement": "The slab's 4 methods with dispersion agree on the sign, and span 0.35 eV, or 33% of r²SCAN+rVV10's value."}], "states": [{"state": "the saddle", "is": "a saddle", "energy_eV": 0.49, "lengths_Å": {"O83–Si53": 1.74, "Ge50–Si53": 2.68, "Mo81–Ge50": 3.2}, "angles_deg": {"Ge50–Si53–O83": 72}, "imaginary_wavenumber_per_cm": 112, "bonded_neighbours_Å": {"Ge50": "H74 1.63, Si42 2.38, Si47 2.40, Si53 2.68, Mo81 3.20", "Si53": "H77 1.50, O83 1.74, Ge46 2.38, Ge45 2.51, Ge50 2.68", "Mo81": "O82 1.66, O83 1.86, H74 1.99, Cl84 2.28, Cl85 2.30, Ge50 3.20", "O83": "Si53 1.74, Mo81 1.86"}, "loewdin_charges_e": {"Ge50": 0.11, "Si53": 0.61, "Mo81": 1.45, "O83": -0.67, "mean of all atoms": 0.03}, "moments_muB": {"cell": 0.0, "Mo81": 0.53, "Ge50": -0.18}, "gap_eV": {"r²SCAN+rVV10": 0.24, "HSE06-D3(BJ)": 0.59}, "dipole_e_Å": -0.51, "other_bonds_since_the_reactants": "H74–Mo81 formed"}, {"state": "the settled product", "bonded_neighbours_Å": {"Ge50": "H74 1.54, Si47 2.40, Si42 2.40, Mo81 2.64", "Si53": "H77 1.49, O83 1.67, Ge46 2.38, Ge45 2.38", "Mo81": "O82 1.66, O83 1.85, Cl84 2.30, Cl85 2.32, Ge50 2.64", "O83": "Si53 1.67, Mo81 1.85"}, "loewdin_charges_e": {"Ge50": -0.07, "Si53": 0.73, "Mo81": 1.43, "O83": -0.66, "mean of all atoms": 0.03}, "gap_eV": {"r²SCAN+rVV10": 0.35, "HSE06-D3(BJ)": 0.9}, "dipole_e_Å": -0.38}], "notes_on_the_results": {"doubts": ["The total spin changes between the saddle and the path's end. The crossing between the spin states wasn't calculated, and may lie higher or slow the step.", "The single point of the path's end has a force of 0.10 eV/Å, where the run that made its structure had 0.02."]}}, {"sort": "addition of the face's Ge–H to its oxo ligand", "equation": "Ge–H* + MoO₂Cl₂ → Ge–(MoO₂Cl₂·H)*", "outcome": "The path that DFT followed, whose products are given, has its saddle 0.13 eV higher in r²SCAN+rVV10. Another proposed top converged to a lower conformer of that saddle, at the same site or an equivalent one. It wasn't followed down, and is given as an approximate top.", "doubts": ["Some of these results are doubtful; see the notes after them."], "values": [{"quantity": "barrier, from the bound molecule to the approximate top", "eV": {"r²SCAN+rVV10": 0.85, "HSE06-D3(BJ)": 0.83, "optB88-vdW": 0.78, "rev-vdW-DF2": 0.76}, "agreement": "The slab's 4 methods with dispersion span 0.09 eV, or 11% of r²SCAN+rVV10's value."}, {"quantity": "energy of the approximate top, from the reactants apart", "eV": {"r²SCAN+rVV10": 0.38, "HSE06-D3(BJ)": 0.16, "optB88-vdW": 0.24, "rev-vdW-DF2": 0.38}, "agreement": "The slab's 4 methods with dispersion agree on the sign, and span 0.22 eV, or 58% of r²SCAN+rVV10's value."}, {"quantity": "reaction energy with all the products on the surface, from the reactants apart", "eV": {"r²SCAN+rVV10": -0.15, "HSE06-D3(BJ)": -0.4, "optB88-vdW": -0.25, "rev-vdW-DF2": -0.11}, "agreement": "The slab's 4 methods with dispersion agree on the sign, and span 0.29 eV, or 193% of r²SCAN+rVV10's value."}], "notes": ["Where two minima follow each other on the path, the saddle between them wasn't located. They can differ in conformation or in bonding.", "In the potential, 1 of the 49 paths that were found reached the product with no saddle."], "states": [{"state": "the approximate top", "lengths_Å": {"H76–Mo81": 1.78, "O83–Ge52": 2.14, "Ge52–H76": 1.88}, "bonded_neighbours_Å": {"Ge52": "H76 1.88, O83 2.14, Ge45 2.44, Ge44 2.47, Si49 2.50", "H76": "Mo81 1.78, Ge52 1.88", "Mo81": "O82 1.68, O83 1.77, H76 1.78, Cl84 2.29, Cl85 2.36", "O83": "Mo81 1.77, Ge52 2.14"}, "loewdin_charges_e": {"Ge52": 0.32, "H76": -0.1, "Mo81": 1.47, "O83": -0.55, "mean of all atoms": 0.03}, "gap_eV": {"r²SCAN+rVV10": 1.07, "HSE06-D3(BJ)": 1.59}, "dipole_e_Å": -0.47}, {"state": "the path's end", "is": "a minimum", "energy_eV": -0.15, "lengths_Å": {"H76–Mo81": 1.7, "O82–Ge52": 1.82, "Ge52–H76": 3.17}, "bonded_neighbours_Å": {"Ge52": "O82 1.82, Ge44 2.44, Ge45 2.45, Si49 2.46", "H76": "Mo81 1.70", "Mo81": "O83 1.66, O82 1.83, H76 1.70, Cl84 2.30, Cl85 2.32", "O82": "Ge52 1.82, Mo81 1.83"}, "loewdin_charges_e": {"Ge52": 0.45, "H76": -0.16, "Mo81": 1.45, "O82": -0.6, "mean of all atoms": 0.03}, "gap_eV": {"r²SCAN+rVV10": 0.99, "HSE06-D3(BJ)": 1.5}, "dipole_e_Å": -0.57}], "notes_on_the_results": {"doubts": ["Its saddle is DFT's version of a proposed path's top, and wasn't joined to the reactants and the product, so a higher one may lie on the way."]}}, {"sort": "exchange of its Cl with the face's Ge–H", "equation": "Ge–H* + MoO₂Cl₂ → Ge–MoO₂Cl* + HCl", "reacting_bonds": {"where_the_path's_search_began": "at a GeH bonded to two Ge and one Si, with that group's own hydrogen", "bonds_to_form": ["H76–Cl85", "Mo81–Ge52"], "bonds_to_break": ["Ge52–H76"], "bonds_free_to_break_or_stay": ["Mo81–Cl85"]}, "outcome": "One saddle was found on the path.", "values": [{"quantity": "barrier, from the bound molecule to the highest saddle", "eV": {"r²SCAN+rVV10": 1.14, "HSE06-D3(BJ)": 1.1, "optB88-vdW": 1.12, "rev-vdW-DF2": 1.06}, "agreement": "The slab's 4 methods with dispersion span 0.08 eV, or 7% of r²SCAN+rVV10's value."}, {"quantity": "energy of the highest saddle, from the reactants apart", "eV": {"r²SCAN+rVV10": 0.68, "HSE06-D3(BJ)": 0.43, "optB88-vdW": 0.59, "rev-vdW-DF2": 0.68}, "agreement": "The slab's 4 methods with dispersion agree on the sign, and span 0.25 eV, or 37% of r²SCAN+rVV10's value."}, {"quantity": "reaction energy with all the products on the surface, from the reactants apart", "eV": {"r²SCAN+rVV10": 0.13, "HSE06-D3(BJ)": -0.21, "optB88-vdW": -0.02, "rev-vdW-DF2": 0.12}, "agreement": "The slab's 4 methods with dispersion disagree on the sign, and span 0.34 eV, or 262% of r²SCAN+rVV10's value."}, {"quantity": "reaction energy with the by-product in the gas, from the reactants apart", "eV": {"r²SCAN+rVV10": 0.45, "HSE06-D3(BJ)": 0.11, "optB88-vdW": 0.32, "rev-vdW-DF2": 0.4}, "agreement": "The slab's 4 methods with dispersion agree on the sign, and span 0.34 eV, or 76% of r²SCAN+rVV10's value."}, {"quantity": "desorption energy of the by-product, which includes the surface's relaxation afterwards, with no barrier searched for", "eV": {"r²SCAN+rVV10": 0.33, "HSE06-D3(BJ)": 0.33, "optB88-vdW": 0.34, "rev-vdW-DF2": 0.29}, "agreement": "The slab's 4 methods with dispersion agree on the sign, and span 0.05 eV, or 15% of r²SCAN+rVV10's value."}], "states": [{"state": "the saddle", "is": "a saddle", "energy_eV": 0.68, "lengths_Å": {"H76–Cl85": 1.53, "Mo81–Ge52": 2.75, "Ge52–H76": 1.92, "Mo81–Cl85": 2.63}, "angles_deg": {"Ge52–H76–Cl85": 157, "Mo81–Cl85–H76": 51, "H76–Ge52–Mo81": 48, "Cl85–Mo81–Ge52": 78}, "imaginary_wavenumber_per_cm": 426, "bonded_neighbours_Å": {"Ge52": "H76 1.92, Ge45 2.44, Ge44 2.46, Si49 2.45, Mo81 2.75", "H76": "Cl85 1.53, Ge52 1.92, Mo81 2.04", "Mo81": "O83 1.68, O82 1.71, H76 2.04, Cl84 2.28, Cl85 2.63, Ge52 2.75", "Cl85": "H76 1.53, Mo81 2.63"}, "loewdin_charges_e": {"Ge52": -0.08, "H76": 0.12, "Mo81": 1.43, "Cl85": -0.25, "mean of all atoms": 0.03}, "gap_eV": {"r²SCAN+rVV10": 1.21, "HSE06-D3(BJ)": 1.73}, "dipole_e_Å": -0.35}, {"state": "the path's end", "is": "a minimum", "energy_eV": 0.13, "lengths_Å": {"H76–Cl85": 1.3, "Mo81–Ge52": 2.56, "Ge52–H76": 3.81, "Mo81–Cl85": 3.76}, "bonded_neighbours_Å": {"Ge52": "Si49 2.45, Ge45 2.45, Ge44 2.48, Mo81 2.56", "H76": "Cl85 1.30", "Mo81": "O82 1.69, O83 1.70, Cl84 2.26, Ge52 2.56", "Cl85": "H76 1.30"}, "loewdin_charges_e": {"Ge52": -0.21, "H76": 0.27, "Mo81": 1.41, "Cl85": -0.21, "mean of all atoms": 0.03}, "gap_eV": {"r²SCAN+rVV10": 0.92, "HSE06-D3(BJ)": 1.38}, "dipole_e_Å": -0.32}, {"state": "the surface after the step", "is": "a minimum", "lengths_Å": {"Mo81–Ge52": 2.57}, "bonded_neighbours_Å": {"Ge52": "Si49 2.45, Ge45 2.45, Ge44 2.48, Mo81 2.57", "Mo81": "O83 1.68, O82 1.69, Cl84 2.27, Ge52 2.57"}, "loewdin_charges_e": {"Ge52": -0.22, "Mo81": 1.42, "mean of all atoms": 0.03}, "gap_eV": {"r²SCAN+rVV10": 1.03, "HSE06-D3(BJ)": 1.51}, "band_edges_from_the_vacuum_eV": {"r²SCAN+rVV10": {"highest_filled": -5.57, "lowest_empty": -4.54}, "HSE06-D3(BJ)": {"highest_filled": -5.79, "lowest_empty": -4.28}}, "dipole_e_Å": -0.33}]}, {"sort": "scission of its Mo–Cl bond", "equation": "MoO₂Cl₂ → MoO₂Cl* + Cl*, opening one of the face's Si–Ge bonds", "reacting_bonds": {"where_the_path's_search_began": "with the molecule's Mo brought to a GeH bonded to two Ge and one Si, and its Cl to a SiH bonded to two Ge and one Si, across the bond between those", "bonds_to_form": ["Mo81–Ge52", "Cl84–Si49"], "bonds_to_break": ["Mo81–Cl84", "Ge52–Si49"]}, "outcome": "One saddle was found on the path.", "values": [{"quantity": "barrier, from the bound molecule to the highest saddle", "eV": {"r²SCAN+rVV10": 1.57, "HSE06-D3(BJ)": 1.6, "optB88-vdW": 1.43, "rev-vdW-DF2": 1.39}, "agreement": "The slab's 4 methods with dispersion span 0.21 eV, or 13% of r²SCAN+rVV10's value."}, {"quantity": "energy of the highest saddle, from the reactants apart", "eV": {"r²SCAN+rVV10": 1.11, "HSE06-D3(BJ)": 0.93, "optB88-vdW": 0.9, "rev-vdW-DF2": 1.01}, "agreement": "The slab's 4 methods with dispersion agree on the sign, and span 0.21 eV, or 19% of r²SCAN+rVV10's value."}, {"quantity": "reaction energy with all the products on the surface, from the reactants apart", "eV": {"r²SCAN+rVV10": -0.15, "HSE06-D3(BJ)": -0.46, "optB88-vdW": -0.32, "rev-vdW-DF2": -0.14}, "agreement": "The slab's 4 methods with dispersion agree on the sign, and span 0.32 eV, or 213% of r²SCAN+rVV10's value."}], "states": [{"state": "the saddle", "is": "a saddle", "energy_eV": 1.11, "lengths_Å": {"Mo81–Ge52": 2.93, "Cl84–Si49": 2.3, "Mo81–Cl84": 2.58, "Ge52–Si49": 2.76}, "angles_deg": {"Cl84–Mo81–Ge52": 71, "Si49–Ge52–Mo81": 87, "Mo81–Cl84–Si49": 106, "Ge52–Si49–Cl84": 79}, "imaginary_wavenumber_per_cm": 113, "bonded_neighbours_Å": {"Si49": "H73 1.51, Cl84 2.30, Si42 2.35, Ge41 2.42, Ge52 2.76", "Ge52": "H76 1.69, Ge44 2.44, Ge45 2.45, Si49 2.76, Mo81 2.93", "Mo81": "O83 1.68, O82 1.69, H76 1.91, Cl85 2.29, Cl84 2.58, Ge52 2.93", "Cl84": "Si49 2.30, Mo81 2.58"}, "loewdin_charges_e": {"Si49": 0.37, "Ge52": -0.05, "Mo81": 1.48, "Cl84": -0.22, "mean of all atoms": 0.03}, "gap_eV": {"r²SCAN+rVV10": 0.75, "HSE06-D3(BJ)": 1.21}, "dipole_e_Å": -0.41, "other_bonds_since_the_reactants": "H76–Mo81 formed"}, {"state": "the path's end", "is": "a minimum", "energy_eV": -0.15, "lengths_Å": {"Mo81–Ge52": 2.57, "Cl84–Si49": 2.07, "Mo81–Cl84": 3.92, "Ge52–Si49": 4.51}, "bonded_neighbours_Å": {"Si49": "H73 1.49, Cl84 2.07, Si42 2.35, Ge41 2.39", "Ge52": "H76 1.58, Ge45 2.44, Ge44 2.44, Mo81 2.57", "Mo81": "O82 1.68, O83 1.69, Cl85 2.26, Ge52 2.57", "Cl84": "Si49 2.07"}, "loewdin_charges_e": {"Si49": 0.51, "Ge52": -0.13, "Mo81": 1.43, "Cl84": -0.22, "mean of all atoms": 0.03}, "gap_eV": {"r²SCAN+rVV10": 1.03, "HSE06-D3(BJ)": 1.53}, "dipole_e_Å": -0.39}]}], "other_sorts_that_were_searched": [{"sort": "exchange of its Cl with the face's Si–H", "equation": "Si–H* + MoO₂Cl₂ → Si–MoO₂Cl* + HCl", "outcome": "The potential ranked it behind those above, so DFT didn't follow it."}], "rates": {"about": "Rates are by transition-state theory, from each named method's energies on r²SCAN+rVV10's structures, with a value for each temperature. The spread is the range of the methods' logarithms. rev-vdW-DF2 and optB88-vdW are close kin, so their agreement shows little. Gases are ideal, with their translation, rigid rotation, symmetry number and spin. Calculated vibrations are r²SCAN+rVV10's harmonic ones, of the whole molecule and of the surface's light atoms that it engages. A small imaginary one counts as real, and any under 50 cm⁻¹ is raised to that. Estimated vibrations come from a rule of ours, which turns a gas's rigid motions into soft vibrations and is fitted to calculated ones, so their prefactors are only typical ones. On 919 calculated states, most of them outside that fit, it misses the free energy's thermal part by 12% on average (about 13-fold in a rate at 280 °C), and by far more with bulky ligands, so it's shifted to match a like calculated state where there is one. Every site is taken to cover 0.2 nm², to match the calculated one, to ignore its neighbours and to trap each molecule that strikes it while it's empty. Desorption follows from that by detailed balance. “At once” marks a constant over kT/h, about 10¹³ s⁻¹, where this theory fails and no spread is given. A reaction's rate is how fast an unreacted site is converted for good, if that were its only reaction. A product can fall back until its by-product leaves, or until a further step uses it up, which is assumed to take a second. Only the time that a site spends unreacted is counted, so a rate can exceed that step's. The rate includes the wait for a molecule, so it can't exceed the collisions, and methods that all reach that limit may still differ on the barrier. Tunnelling, other conformers and a weakly bound molecule's free gliding are left out, so the spread isn't the whole error. These are single steps on an ideal face, and not rates of growth.", "celsius": [150, 250, 350, 450], "gas_pressure_Pa": 10, "log10_collisions_with_a_site_per_second": [4.3, 4.2, 4.2, 4.1], "the_whole_molecule": {"vibrations": "calculated", "entropy_of_adsorption_J_per_mol_K_at_250_C_and_1_bar": -164, "desorption": {"log10_rate_constant_per_second": {"r²SCAN+rVV10": [12.3, "at once", "at once", "at once"], "rev-vdW-DF2": ["at once", "at once", "at once", "at once"], "optB88-vdW": [11.5, 12.5, "at once", "at once"], "HSE06-D3(BJ)": [9.9, 11.2, 12.0, 12.6]}}, "log10_share_of_sites_taken_if_it_did_not_react": {"r²SCAN+rVV10": [-8.1, -8.9, -9.5, -9.9], "rev-vdW-DF2": [-9.0, -9.7, -10.2, -10.5], "optB88-vdW": [-7.3, -8.3, -9.0, -9.4], "HSE06-D3(BJ)": [-5.6, -7.0, -7.9, -8.5], "spread": [3.4, 2.7, 2.3, 2.0]}}, "reactions": [{"equation": "Ge–H* + MoO₂Cl₂ → Ge–Cl* + MoHO₂Cl", "vibrations": "calculated", "over_its_transition_state_from_the_bound_molecule": {"log10_prefactor_per_second_at_250_C": 12.3, "arrhenius_activation_energy_eV_at_250_C": {"r²SCAN+rVV10": 0.9, "rev-vdW-DF2": 0.76, "optB88-vdW": 0.78, "HSE06-D3(BJ)": 0.84}, "log10_rate_constant_per_second": {"r²SCAN+rVV10": [1.5, 3.6, 5.0, 6.0], "rev-vdW-DF2": [3.2, 4.9, 6.1, 7.0], "optB88-vdW": [3.0, 4.8, 6.0, 6.9], "HSE06-D3(BJ)": [2.3, 4.2, 5.5, 6.4], "spread": [1.7, 1.3, 1.1, 1.0]}}, "log10_reverse_rate_constant_per_second": {"r²SCAN+rVV10": [9.6, 10.1, 10.4, 10.7], "rev-vdW-DF2": [10.2, 10.5, 10.8, 11.0], "optB88-vdW": [10.0, 10.4, 10.7, 10.9], "HSE06-D3(BJ)": [8.9, 9.5, 10.0, 10.3], "spread": [1.3, 1.0, 0.8, 0.7]}, "desorption_of_its_by_product": {"log10_rate_constant_per_second": {"r²SCAN+rVV10": [12.8, "at once", "at once", "at once"], "rev-vdW-DF2": ["at once", "at once", "at once", "at once"], "optB88-vdW": [12.3, "at once", "at once", "at once"], "HSE06-D3(BJ)": [10.7, 11.9, 12.7, "at once"]}}, "log10_chance_that_a_colliding_molecule_reacts_before_it_leaves": {"r²SCAN+rVV10": [-10.8, -9.6, -8.7, -8.0], "rev-vdW-DF2": [-10.1, -9.0, -8.2, -7.6], "optB88-vdW": [-8.5, -7.7, -7.1, -6.7], "HSE06-D3(BJ)": [-7.6, -7.0, -6.5, -6.2], "spread": [3.2, 2.6, 2.2, 1.8]}, "log10_rate_per_site_per_second_if_it_were_the_only_reaction": {"r²SCAN+rVV10": [-6.5, -5.3, -4.5, -3.9], "rev-vdW-DF2": [-5.8, -4.8, -4.1, -3.5], "optB88-vdW": [-4.2, -3.5, -3.0, -2.6], "HSE06-D3(BJ)": [-3.4, -2.8, -2.4, -2.1], "spread": [3.1, 2.5, 2.1, 1.8]}}, {"equation": "Si–H* + MoO₂Cl₂ → Si–(MoO₂Cl₂·H)*", "note": "By r²SCAN+rVV10 at 150 °C its product mostly falls back, so its rate rests on the assumed further step, and would be higher if that is quicker.", "vibrations": "calculated and estimated", "over_its_transition_state_from_the_bound_molecule": {"log10_prefactor_per_second_at_250_C": 12.2, "arrhenius_activation_energy_eV_at_250_C": {"r²SCAN+rVV10": 0.64, "rev-vdW-DF2": 0.57, "optB88-vdW": 0.61, "HSE06-D3(BJ)": 0.66}, "log10_rate_constant_per_second": {"r²SCAN+rVV10": [4.6, 6.0, 7.0, 7.7], "rev-vdW-DF2": [5.4, 6.7, 7.6, 8.2], "optB88-vdW": [4.9, 6.3, 7.2, 7.9], "HSE06-D3(BJ)": [4.3, 5.8, 6.8, 7.6], "spread": [1.1, 0.9, 0.8, 0.6]}}, "log10_reverse_rate_constant_per_second": {"r²SCAN+rVV10": [2.7, 4.7, 6.0, 7.0], "rev-vdW-DF2": [3.7, 5.5, 6.7, 7.6], "optB88-vdW": [3.4, 5.2, 6.5, 7.4], "HSE06-D3(BJ)": [2.6, 4.6, 6.0, 7.0], "spread": [1.1, 0.9, 0.7, 0.6]}, "log10_rate_of_first_reaching_its_product_per_site_per_second": {"r²SCAN+rVV10": [-3.5, -2.9, -2.5, -2.2], "rev-vdW-DF2": [-3.7, -3.0, -2.6, -2.3], "optB88-vdW": [-2.4, -2.0, -1.8, -1.5], "HSE06-D3(BJ)": [-1.3, -1.2, -1.0, -0.9], "spread": [2.4, 1.8, 1.6, 1.4]}, "log10_rate_per_site_per_second_if_it_were_the_only_reaction": {"r²SCAN+rVV10": [-6.1, -7.6, -8.5, -9.2], "rev-vdW-DF2": [-7.4, -8.6, -9.3, -9.9], "optB88-vdW": [-5.8, -7.3, -8.3, -9.0], "HSE06-D3(BJ)": [-3.9, -5.8, -7.0, -7.9], "spread": [3.5, 2.8, 2.3, 2.0]}}, {"equation": "Si–H* + MoO₂Cl₂ → Si–Cl* + MoHO₂Cl", "vibrations": "calculated and estimated", "over_its_transition_state_from_the_bound_molecule": {"log10_prefactor_per_second_at_250_C": 12.1, "log10_rate_constant_per_second": {"r²SCAN+rVV10": [1.2, 3.3, 4.7, 5.7], "rev-vdW-DF2": [2.1, 4.0, 5.3, 6.3], "optB88-vdW": [1.5, 3.6, 4.9, 5.9], "HSE06-D3(BJ)": [1.6, 3.6, 4.9, 5.9], "spread": [0.9, 0.7, 0.6, 0.6]}}, "log10_rate_per_site_per_second_if_it_were_the_only_reaction": {"r²SCAN+rVV10": [-6.9, -5.7, -4.8, -4.2], "rev-vdW-DF2": [-6.9, -5.7, -4.8, -4.2], "optB88-vdW": [-5.7, -4.7, -4.0, -3.5], "HSE06-D3(BJ)": [-4.1, -3.4, -2.9, -2.5], "spread": [2.8, 2.3, 1.9, 1.7]}}, {"equation": "MoO₂Cl₂ → MoO₂Cl₂*, with new covalent bonds", "note": "By r²SCAN+rVV10 at 450 °C its product mostly falls back, so its rate rests on the assumed further step, and would be higher if that is quicker.", "vibrations": "calculated and estimated", "over_its_transition_state_from_the_bound_molecule": {"log10_prefactor_per_second_at_250_C": 12.3, "log10_rate_constant_per_second": {"r²SCAN+rVV10": [1.3, 3.4, 4.8, 5.9], "rev-vdW-DF2": [2.1, 4.0, 5.4, 6.3], "optB88-vdW": [1.9, 3.9, 5.2, 6.2], "HSE06-D3(BJ)": [0.8, 3.0, 4.5, 5.6], "spread": [1.3, 1.0, 0.9, 0.7]}}, "log10_rate_per_site_per_second_if_it_were_the_only_reaction": {"r²SCAN+rVV10": [-6.8, -5.6, -5.1, -6.0], "rev-vdW-DF2": [-6.9, -5.7, -6.0, -6.9], "optB88-vdW": [-5.4, -4.4, -4.4, -5.6], "HSE06-D3(BJ)": [-4.9, -4.0, -3.5, -4.5], "spread": [2.0, 1.7, 2.5, 2.4]}}, {"equation": "Ge–H* + MoO₂Cl₂ → Ge–(MoO₂Cl₂·H)*", "note": "An approximate top stands in for its transition state, so its rate is rough. By r²SCAN+rVV10 at 150 °C its product mostly falls back, so its rate rests on the assumed further step, and would be higher if that is quicker.", "vibrations": "calculated and estimated", "over_its_transition_state_from_the_bound_molecule": {"log10_prefactor_per_second_at_250_C": 12.4, "log10_rate_constant_per_second": {"r²SCAN+rVV10": [2.4, 4.3, 5.6, 6.6], "rev-vdW-DF2": [3.5, 5.2, 6.3, 7.2], "optB88-vdW": [3.3, 5.0, 6.2, 7.1], "HSE06-D3(BJ)": [2.6, 4.5, 5.8, 6.7], "spread": [1.1, 0.9, 0.7, 0.6]}}, "log10_rate_per_site_per_second_if_it_were_the_only_reaction": {"r²SCAN+rVV10": [-12.2, -12.4, -12.6, -12.7], "rev-vdW-DF2": [-12.7, -12.8, -12.9, -13.0], "optB88-vdW": [-11.0, -11.5, -11.8, -12.0], "HSE06-D3(BJ)": [-9.2, -10.1, -10.6, -11.0], "spread": [3.5, 2.7, 2.3, 2.0]}}, {"equation": "Ge–H* + MoO₂Cl₂ → Ge–MoO₂Cl* + HCl", "vibrations": "calculated and estimated", "over_its_transition_state_from_the_bound_molecule": {"log10_prefactor_per_second_at_250_C": 12.8, "log10_rate_constant_per_second": {"r²SCAN+rVV10": [-0.1, 2.4, 4.1, 5.3], "rev-vdW-DF2": [0.9, 3.2, 4.7, 5.8], "optB88-vdW": [0.2, 2.6, 4.2, 5.4], "HSE06-D3(BJ)": [0.5, 2.8, 4.4, 5.6], "spread": [1.0, 0.8, 0.6, 0.5]}}, "log10_rate_per_site_per_second_if_it_were_the_only_reaction": {"r²SCAN+rVV10": [-8.1, -6.5, -5.4, -4.6], "rev-vdW-DF2": [-8.1, -6.6, -5.4, -4.6], "optB88-vdW": [-7.1, -5.7, -4.7, -4.0], "HSE06-D3(BJ)": [-5.2, -4.1, -3.4, -2.9], "spread": [2.9, 2.5, 2.0, 1.7]}}, {"equation": "MoO₂Cl₂ → MoO₂Cl* + Cl*, opening one of the face's Si–Ge bonds", "note": "By r²SCAN+rVV10 at 250 °C its product mostly falls back, so its rate rests on the assumed further step, and would be higher if that is quicker.", "vibrations": "calculated and estimated", "over_its_transition_state_from_the_bound_molecule": {"log10_prefactor_per_second_at_250_C": 12.2, "log10_rate_constant_per_second": {"r²SCAN+rVV10": [-6.4, -2.9, -0.4, 1.3], "rev-vdW-DF2": [-4.3, -1.2, 1.0, 2.5], "optB88-vdW": [-4.7, -1.5, 0.7, 2.3], "HSE06-D3(BJ)": [-6.8, -3.2, -0.7, 1.1], "spread": [2.5, 2.0, 1.7, 1.4]}}, "log10_rate_per_site_per_second_if_it_were_the_only_reaction": {"r²SCAN+rVV10": [-14.5, -12.9, -13.0, -13.0], "rev-vdW-DF2": [-13.5, -13.0, -13.1, -13.1], "optB88-vdW": [-12.0, -11.3, -11.6, -11.9], "HSE06-D3(BJ)": [-12.4, -10.3, -10.5, -10.9], "spread": [2.5, 2.7, 2.6, 2.2]}}]}, "run_times": ["placing of the adsorbate's starts, by geometry alone: 2 s on 4 vCPUs (Intel Xeon).", "relaxations with a learned potential, and not DFT, 2 runs (85 atoms): 1 to 23 s each on one shared H100.", "anneals by molecular dynamics, and relaxations with a learned potential, and not DFT, 9 runs (80 to 85 atoms): 35 to 67 s each on one shared H100.", "search for poses with the learned potential PET-MAD-S 1.6.0 and D3 (85 atoms): 764 s on 16 vCPUs (AMD EPYC).", "r²SCAN+rVV10 relaxation, with the learned potential PET-MAD choosing the steps, 26 runs (80 to 85 atoms): 57 to 1,350 s each on 16 vCPUs (AMD EPYC, Intel Xeon).", "r²SCAN+rVV10 single point, with a search for lower electronic states, 55 runs (80 to 85 atoms): 81 to 1,176 s each on 16 vCPUs (AMD EPYC, Intel Xeon).", "r²SCAN+rVV10 relaxation of a molecule in the DFT code, with the learned potential PET-MAD choosing the steps, 4 runs (2 to 5 atoms): 20 to 35 s each on 8 vCPUs (AMD EPYC).", "r²SCAN+rVV10 single point of a molecule in the DFT code, with a search for lower electronic states, 4 runs (2 to 5 atoms): 24 to 145 s each on 8 vCPUs (AMD EPYC, Intel Xeon).", "search for the step's paths with the learned potential PET-MAD and D3(BJ), 7 runs (85 atoms): 570 to 5,295 s each on 16 vCPUs (AMD EPYC, Intel Xeon).", "first guesses at the step's saddles with the learned potential PET-MAD and D3(BJ), 7 runs (85 atoms): 148 to 328 s each on 16 vCPUs (AMD EPYC, Intel Xeon).", "searches for saddles and their ends with a learned potential, and not DFT, 21 runs (85 atoms): 9 to 223 s each on one shared H100.", "turning groups about their bonds, with no energies, 7 runs: 2 to 3 s each on 4 vCPUs (AMD EPYC, Intel Xeon).", "checks of the proposed structures with the learned potential PET-MAD and D3(BJ), 7 runs (85 atoms): 79 to 166 s each on 8 vCPUs (AMD EPYC).", "r²SCAN+rVV10 search for saddles and their ends in the DFT code, with the learned potential PET-MAD choosing the steps, 9 runs (85 atoms): 1,157 to 6,412 s each on 32 vCPUs (AMD EPYC, Intel Xeon).", "rev-vdW-DF2 single point of a molecule in the DFT code, with a search for lower electronic states, 4 runs (2 to 5 atoms): 16 to 57 s each on 8 vCPUs (AMD EPYC, Intel Xeon).", "optB88-vdW single point of a molecule in the DFT code, with a search for lower electronic states, 4 runs (2 to 5 atoms): 15 to 33 s each on 8 vCPUs (AMD EPYC, Intel Xeon).", "HSE06-D3(BJ) single point of a molecule in the DFT code, with a search for lower electronic states, 4 runs (2 to 5 atoms): 23 to 66 s each on 8 vCPUs (AMD EPYC, Intel Xeon).", "rev-vdW-DF2 single point, with a search for lower electronic states, 4 runs (80 to 85 atoms): 67 to 439 s each on 16 vCPUs (AMD EPYC, Intel Xeon).", "optB88-vdW single point, with a search for lower electronic states, 4 runs (80 to 85 atoms): 163 to 263 s each on 16 vCPUs (AMD EPYC, Intel Xeon).", "HSE06-D3(BJ) single point, with a search for lower electronic states, 4 runs (80 to 85 atoms): 478 to 1,149 s each on 16 vCPUs (AMD EPYC, Intel Xeon).", "rev-vdW-DF2 single points on 3 structures in the DFT code, with a search for lower electronic states, 5 runs (85 atoms): 323 to 1,740 s each on 16 vCPUs (AMD EPYC, Intel Xeon).", "optB88-vdW single points on 3 structures in the DFT code, with a search for lower electronic states, 5 runs (85 atoms): 353 to 1,185 s each on 16 vCPUs (AMD EPYC, Intel Xeon).", "HSE06-D3(BJ) single points on 3 structures in the DFT code, with a search for lower electronic states, 5 runs (85 atoms): 2,195 to 7,042 s each on 16 vCPUs (AMD EPYC, Intel Xeon).", "r²SCAN+rVV10 search for saddles and their ends in the DFT code, with the learned potential PET-MAD choosing the steps, 5 runs (85 atoms): 1,747 to 15,752 s each on 16 vCPUs (AMD EPYC, Intel Xeon).", "rev-vdW-DF2 single points on 4 structures in the DFT code, with a search for lower electronic states, 3 runs (85 atoms): 509 to 908 s each on 16 vCPUs (Intel Xeon).", "optB88-vdW single points on 4 structures in the DFT code, with a search for lower electronic states, 3 runs (85 atoms): 392 to 1,356 s each on 16 vCPUs (AMD EPYC, Intel Xeon).", "HSE06-D3(BJ) single points on 4 structures in the DFT code, with a search for lower electronic states, 3 runs (85 atoms): 2,836 to 3,182 s each on 16 vCPUs (AMD EPYC, Intel Xeon).", "r²SCAN+rVV10 force constants by finite differences in the DFT code, 15 runs (80 to 85 atoms): 96 to 3,671 s each on 16 vCPUs (AMD EPYC, Intel Xeon).", "r²SCAN+rVV10 force constants by finite differences in the DFT code, 2 runs (5 atoms): 125 to 143 s each on 8 vCPUs (AMD EPYC)."]}